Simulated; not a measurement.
{"formula": "NaCdBr3", "space_group": "R-3", "property": "relaxed structure and formation energy", "method": {"name": "r²SCAN+rVV10", "program": "dft"}, "notes": ["A learned potential took the relaxation's first steps, and DFT finished it. No distortion of lower symmetry was looked for, except any that an order of spins or orbitals brings, so the crystal may be unstable against one.", "The hull is built from a list of measured and predicted phases of these elements, in the same method. Most of those were relaxed by a learned potential and then loosely by DFT, which in a few left the potential's cell as it was.", "The formation energy is relative to bcc Na, hcp Cd and solid Br₂.", "The gap of a halide in r²SCAN+rVV10 is typically 25 to 35% too narrow, by our tests."], "structure": {"cell": {"a": 7.079, "c": 19.647}, "sites": [["Na", "6c", 0, 0, 0.1497], ["Cd", "6c", 0, 0, 0.341], ["Br", "18f", 0.0117, 0.3632, 0.9194]], "relaxed_in": "r²SCAN+rVV10", "before_relaxation": {"source": "a calculated one, made by putting other elements into a structure from the Materials Project or the Crystallography Open Database and relaxing it with the learned potential PET-OMat", "space_group": "R-3", "cell": {"a": 7.243, "c": 20.23}, "sites": [["Na", "6c", 0, 0, 0.1484], ["Cd", "6c", 0, 0, 0.3425], ["Br", "18f", 0.0145, 0.3683, 0.9208]]}}, "values": {"formation_energy_eV_per_atom": -1.325, "energy_above_hull_meV_per_atom": 24, "cohesive_energy_eV_per_atom": 2.71, "band_gap_eV": 3.6, "gap_is_direct": false, "least_direct_gap_eV": 3.72, "density_g_per_cm3": 4.38, "volume_Å3_per_atom": 28.43, "magnetic_order": "none", "dimensions_of_bonding": 3, "is_polar": false, "nearest_neighbours_Å": {"Cd–Br": 2.75, "Na–Br": 2.87}, "neighbours": {"Na": "6 Br (3 at 2.87 and 3 at 3.00 Å) [NaBr₆ octahedron, angles 79 to 99°]", "Cd": "6 Br (3 at 2.75 and 3 at 2.81 Å) [CdBr₆ octahedron, angles 85 to 95°]", "Br": "2 Cd at 2.75 and 2.81 Å and 2 Na at 2.87 and 3.00 Å"}, "shortest_distances_of_other_pairs_Å": {"Na–Cd": 3.76}, "lowest_mixture_of_other_formulas": [{"formula": "CdBr2", "space_group": "P6_3mc", "share_of_atoms": 0.6, "formation_energy_eV_per_atom": -1.048, "structure_is_from": "the Materials Project"}, {"formula": "NaBr", "space_group": "Fm-3m", "share_of_atoms": 0.4, "formation_energy_eV_per_atom": -1.8, "structure_is_from": "the Materials Project"}], "energy_above_that_mixture_meV_per_atom": 24}, "notes_on_the_results": {"notes": ["Through its 6 Br, Na shares a face with 1 Cd, edges with 3 Na, and corners with 9 Cd. Through its 6 Br, Cd shares a face with 1 Na, edges with 3 Cd, and corners with 9 Na.", "Another structure of this formula, one built by analogy with a form of RbCdBr₃, in space group Pnma, lies 13 meV per atom above the crystal.", "The relaxed crystal is itself among the listed phases, one from Alexandria.", "No moments survive from a start with parallel spins.", "The band gap is indirect, from a point near k = (0.35, −0.16, 0.38) to Γ. The least direct gap lies at Γ. Here k is in the reciprocal axes of the conventional cell."], "on_the_method": {"known_error": "On compounds with a large volume per atom in our tests, it missed measured formation enthalpies by 0.06 eV per atom and volumes by 1.7% on average. Its competing phases and elements may have used any of our builds. Put on one zero, their energies agreed within 0.13 meV per atom in nine of ten, but about one magnetic run in fifty ended in another state."}}, "run_times": {"relaxation_and_ground_state": ["r²SCAN+rVV10 single point, 2 runs (10 atoms): 13 s (162 k-points) and 19 s (50 k-points, spin-polarised) on 4 vCPUs (Intel Xeon).", "r²SCAN+rVV10 relaxation (10 atoms, 50 k-points, 5 steps): 6 s on 16 vCPUs (Intel Xeon).", "r²SCAN+rVV10 single point with band energies, 2 runs (10 atoms, 50 k-points): 11 s (bands at 21 k-points) and 15 s (bands at 41 k-points) on 4 vCPUs (Intel Xeon).", "Together these used 5.5 vCPU-minutes."]}}